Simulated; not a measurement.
{"molecule": "Ru(tBu-dad)", "what": "How (1,4-di-tert-butyl-1,4-diazabutadiene)ruthenium ionises, takes up an electron and breaks into ions, in the gas", "formula": "C10H20N2Ru", "ligands": {"tBu-dad": "1,4-di-tert-butyl-1,4-diazabutadiene"}, "about": "Each species is calculated as one molecule in vacuum, in its lowest form found. Molecules are chosen to fill series, and some have never been made.", "series": ["The ions of RuL (L neutral), in the gas", "The ions of Ru(CO)ₙ(tBu-dad), in the gas", "Ions by the loss of L from RuL (L neutral), in the gas", "Ions by the loss of tBu-dad from Ru(CO)ₙ(tBu-dad), in the gas"], "method": {"program": "PySCF 2.15.1, with density fitting. Our own code converges most of its orbitals, by direct minimisation, moves the atoms, and does some of its sums in a faster order.", "structures": "Relaxed in ωB97X-D3(BJ) and def2-TZVP (def2-SVP on C and H past 12 atoms), with core potentials beyond Kr, and with diffuse s and p functions for an anion. Differences of its forces gave the harmonic vibrations. Hirshfeld's charges and spins rest on spherical, spin-restricted Hartree–Fock atoms in their ground configurations, with fractional fillings.", "search": "A neutral's shapes, conformers and spins were searched with the learned potential OrbMol-v2, and then with DFT. Each ion was relaxed in its likely spins, first in def2-SVP, from the neutral's structure, from forms that the potential proposed and, with up to 8 atoms, from stretched and bent ones. It's the lowest form that any start reached, even if its bonds changed. Other isomers weren't searched for, and may lie lower.", "energies": "Differences of single points on those structures, with all electrons and scalar relativity (X2C), in x2c-TZVPPall with diffuse s, p and d functions (on H, x2c-TZVPall with a diffuse s). Each electronic state is the lowest found in ωB97X-D3(BJ), and the other methods start from it. Open shells are unrestricted, and so is a singlet where that was found to lower it. The main method is ωB97M-V, whose VV10 term is added after convergence, and B2GP-PLYP is a double hybrid. Each species has the spin that is lowest in ωB97M-V, unless all three other functionals put another lower. PBE0, and r²SCAN more so, tend to spread a hole or an extra electron too widely, which makes such ions too stable. An anion counts only if it holds its electron, in ωB97M-V and at its own structure, since the energy of one that doesn't depends on the basis.", "shared_terms": "Every method's value includes the same spin–orbit shift, from two-component X2C with Boettger's screening, in a split-valence basis, with 30% exact and 70% non-collinear Slater exchange, whose spin part is scaled where a transition metal's spin would otherwise change. In tests that scaling itself lowered a state by up to 0.14 eV (2% of an ionisation energy), and which states had it isn't recorded. The shift can also miss much of a degenerate level's lowering, which matters most in small radicals of heavy metals. Adiabatic values and thresholds are for 0 K, with the same unscaled zero-point energies. Vertical ones have none. An affinity is positive where the anion lies below the neutral.", "neutrals_whose_search_was_refined_in_PBE0-D3(BJ)_in_dft": ["Ru(tBu-dad)", "tBu-dad"]}, "checks_against_measurements": ["On 24 measured vertical ionisation energies of transition metals' compounds (d⁰ and d¹⁰ halides and oxides, metallocenes and two carbonyls), ωB97M-V is off by a mean of 0.22 eV (2.3%), which passes the limit of 5% that was set beforehand, as do its trends. It had no case like this one, so this counts as unchecked.", "On 23 measured adiabatic ionisation energies of transition metals' compounds (small oxides, carbonyls, Cp compounds and three monofluorides), ωB97M-V is off by a mean of 0.22 eV (2.9%), which passes the limit of 5% that was set beforehand, as do its trends. It had no case like this one, so this counts as unchecked.", "On 36 measured adiabatic electron affinities of transition metals' compounds (mostly oxides and carbonyls, with only two halides), ωB97M-V is off by a mean of 0.20 eV (9.8%), which passes the limit of 12% that was set beforehand, as do its trends. It had no case like this one, so this counts as unchecked.", "On 14 measured vertical detachment energies (two thirds of them of metal halides' closed-shell anions), ωB97M-V is off by a mean of 0.13 eV (2.7%), but that is too few to judge. It gave no value for 1 more. Its mean signed error is -2.0%, and its largest is 0.22 eV. Its differences between related molecules are 17% off, and 5 of the 5 that are clearly not zero have the right sign. The other methods' mean errors are PBE0-D3(BJ) 11.1% on 14, r²SCAN-D4 15.0% on 14, B2GP-PLYP-D3(BJ) 5.4% on 14, CCSD(T) 1.2% on 14.", "On 16 measured thresholds of dissociative ionisation (of halomethanes, three hydrides and three carbonyls), ωB97M-V is off by a mean of 0.25 eV (2.1%), which passes the limit of 3% that was set beforehand, as do its trends. It had no case like this one, so this counts as unchecked.", "Vertical affinities and the other thresholds have no check of their own."], "check_of_the_search": "120 of these molecules, of up to 25 atoms, were drawn at random and calculated again from other starts, with twice the search. Of 63 main-group ones, 59 kept their ionisation energies and adiabatic affinity within 0.05 eV (about 0.5% of an ionisation energy), and in 1 a value changed by over 0.2 eV or only one search found the ion. Of 57 with a transition metal, 54 kept their ionisation energies and adiabatic affinity within 0.05 eV (about 0.5% of an ionisation energy), and in none a value changed by over 0.2 eV or only one search found the ion.", "check_in_a_second_code": "Psi4 1.11 repeated ωB97M-V's single points for 56 small molecules drawn at random, from its own first guess and with no search for the electronic state. Of 99 adiabatic ionisation energies and affinities, 88 agree within 0.02 eV (about 0.2% of an ionisation energy, or 1% of an affinity), and 9 differ by over 0.1 eV. In 8 of those Psi4's total energies are the higher, as they would be if it stopped in a higher state. The median difference is 0.3 meV. ", "doubts": ["One determinant may give only part of the spin–orbit lowering of the free Ru, so thresholds that produce it may be too high.", "One determinant may give only part of the spin–orbit lowering of the free Ru⁺, so thresholds that produce it may be too high.", "One determinant may give only part of the spin–orbit lowering of the free Ru⁻, so thresholds that produce it may be too high.", "Some of these results are doubtful; see the notes after them."], "ionisation": {"vertical_ionisation_energy": {"eV": {"ωB97M-V": 5.44, "PBE0-D3(BJ)": 5.41, "r²SCAN-D4": 5.38, "B2GP-PLYP-D3(BJ)": 5.64}, "agreement": "They agree on its sign, and span 0.26 eV (5% of ωB97M-V's).", "of_which_eV": {"spin–orbit": -0.01}}, "adiabatic_ionisation_energy": {"eV": {"ωB97M-V": 5.18, "PBE0-D3(BJ)": 5.19, "r²SCAN-D4": 5.27, "B2GP-PLYP-D3(BJ)": 5.31}, "agreement": "They agree on its sign, and span 0.13 eV (3% of ωB97M-V's).", "of_which_eV": {"zero-point": 0.07, "spin–orbit": 0.0}}, "the_ion's_relaxation_from_the_neutral's_structure_in_ωB97M-V_eV": -0.34, "the_orbital_that_is_emptied_in_ωB97M-V": {"percent_on": {"N 2p": 50, "C 2p": 33, "Ru 4d": 9, "beyond the free atoms' filled and partly filled shells": 6}, "rms_radius_Å": 2.0, "without_that_electron_it_is_a": "doublet"}}, "attachment": {"vertical_electron_affinity": {"eV": {"ωB97M-V": 0.37, "PBE0-D3(BJ)": 0.33, "r²SCAN-D4": 0.43, "B2GP-PLYP-D3(BJ)": 0.48}, "agreement": "They agree on its sign, and span 0.15 eV (41% of ωB97M-V's).", "of_which_eV": {"spin–orbit": -0.01}}, "adiabatic_electron_affinity": {"eV": {"ωB97M-V": 0.54, "PBE0-D3(BJ)": 0.47, "r²SCAN-D4": 0.56, "B2GP-PLYP-D3(BJ)": 0.59}, "agreement": "They agree on its sign, and span 0.12 eV (22% of ωB97M-V's).", "of_which_eV": {"zero-point": 0.08, "spin–orbit": 0.0}}, "anion's_vertical_detachment_energy": {"eV": {"ωB97M-V": 0.5, "PBE0-D3(BJ)": 0.44, "r²SCAN-D4": 0.54, "B2GP-PLYP-D3(BJ)": 0.56}, "agreement": "They agree on its sign, and span 0.12 eV (24% of ωB97M-V's).", "of_which_eV": {"spin–orbit": 0.0}}, "the_ion's_relaxation_from_the_neutral's_structure_in_ωB97M-V_eV": -0.09, "the_extra_electron's_orbital_in_the_relaxed_anion_in_ωB97M-V": {"percent_on": {"Ru 4d": 84, "C 2p": 7, "Ru 5s": 4, "N 2p": 4}, "rms_radius_Å": 1.4, "without_that_electron_it_is_a": "triplet"}}, "breaking": {"a_threshold_is": "The least energy that an electron has to bring, for two parts at rest in their lowest forms. An ion can appear later than that, since no barrier or rate of breaking is calculated, and attachment happens only at the molecule's resonances, which aren't calculated either. A negative threshold means that the step gives out energy. To break a bond into neutrals or an ion pair, an electron usually has to excite the molecule first, which can take several eV more than the energy given. Only the breaks that are listed were calculated, and another, such as one within a ligand or the loss of H2 or HX, may need less.", "breaks": [{"parts": [{"species": "Ru", "name": "ruthenium atom", "spins": {"Ru": "quintet", "Ru⁺": "quartet", "Ru⁻": "quartet"}, "in_ωB97M-V_eV": {"adiabatic ionisation energy": 6.88, "adiabatic electron affinity": 0.95}}, {"species": "tBu-dad", "name": "1,4-di-tert-butyl-1,4-diazabutadiene", "spins": {"tBu-dad": "singlet", "tBu-dad⁺": "doublet", "tBu-dad⁻": "doublet"}, "in_ωB97M-V_eV": {"adiabatic ionisation energy": 8.34, "adiabatic electron affinity": 0.17}, "notes": ["In ωB97M-V the form found of tBu-dad⁺ lies 0.15 eV above (CH3)2CNCHCHNC(CH3)3⁺ (rearranged) and CH3, so it's at best metastable, and a loose complex of those would be lower."]}], "thresholds": [{"bond dissociation energy at 0 K": "Ru(tBu-dad) → Ru + tBu-dad", "eV": {"ωB97M-V": 2.3, "PBE0-D3(BJ)": 2.39, "r²SCAN-D4": 2.76, "B2GP-PLYP-D3(BJ)": 2.51}, "agreement": "They agree on its sign, and span 0.46 eV (20% of ωB97M-V's).", "of_which_eV": {"zero-point": 0.03, "spin–orbit": 0.0}}, {"dissociative ionisation": "e⁻ + Ru(tBu-dad) → Ru⁺ + tBu-dad + 2 e⁻", "eV": {"ωB97M-V": 9.19, "PBE0-D3(BJ)": 9.7, "r²SCAN-D4": 10.28, "B2GP-PLYP-D3(BJ)": 9.66}, "agreement": "They agree on its sign, and span 1.09 eV (12% of ωB97M-V's).", "of_which_eV": {"zero-point": 0.03, "spin–orbit": -0.15}, "dissociation_energy_of_Ru(tBu-dad)⁺_into_these_in_ωB97M-V_eV": 4.01}, {"dissociative ionisation": "e⁻ + Ru(tBu-dad) → Ru + tBu-dad⁺ + 2 e⁻", "eV": {"ωB97M-V": 10.64, "PBE0-D3(BJ)": 10.52, "r²SCAN-D4": 10.78, "B2GP-PLYP-D3(BJ)": 10.89}, "agreement": "They agree on its sign, and span 0.37 eV (3% of ωB97M-V's).", "of_which_eV": {"zero-point": -0.03, "spin–orbit": 0.0}, "dissociation_energy_of_Ru(tBu-dad)⁺_into_these_in_ωB97M-V_eV": 5.46}, {"dissociative attachment": "e⁻ + Ru(tBu-dad) → Ru⁻ + tBu-dad", "eV": {"ωB97M-V": 1.36, "PBE0-D3(BJ)": 1.61, "r²SCAN-D4": 1.92, "B2GP-PLYP-D3(BJ)": 1.65}, "agreement": "They agree on its sign, and span 0.56 eV (41% of ωB97M-V's).", "of_which_eV": {"zero-point": 0.03, "spin–orbit": -0.01}, "dissociation_energy_of_Ru(tBu-dad)⁻_into_these_in_ωB97M-V_eV": 1.9}, {"dissociative attachment": "e⁻ + Ru(tBu-dad) → Ru + tBu-dad⁻", "eV": {"ωB97M-V": 2.13, "PBE0-D3(BJ)": 2.1, "r²SCAN-D4": 2.34, "B2GP-PLYP-D3(BJ)": 2.41}, "agreement": "They agree on its sign, and span 0.31 eV (15% of ωB97M-V's).", "of_which_eV": {"zero-point": -0.1, "spin–orbit": 0.0}, "dissociation_energy_of_Ru(tBu-dad)⁻_into_these_in_ωB97M-V_eV": 2.67}, {"ion pair": "e⁻ + Ru(tBu-dad) → Ru⁺ + tBu-dad⁻ + e⁻", "eV": {"ωB97M-V": 9.01, "PBE0-D3(BJ)": 9.41, "r²SCAN-D4": 9.85, "B2GP-PLYP-D3(BJ)": 9.56}, "agreement": "They agree on its sign, and span 0.84 eV (9% of ωB97M-V's).", "of_which_eV": {"zero-point": -0.1, "spin–orbit": -0.15}}]}], "notes": ["In ωB97M-V the lowest dissociative ionisation here is e⁻ + Ru(tBu-dad) → Ru⁺ + tBu-dad + 2 e⁻, at 9.19 eV. It's the lowest in the other methods too.", "In ωB97M-V the lowest dissociative attachment here is e⁻ + Ru(tBu-dad) → Ru⁻ + tBu-dad, at 1.36 eV. It's the lowest in the other methods too."]}, "structures": [{"species": "Ru(tBu-dad)", "spin": "triplet", "⟨S²⟩_in_ωB97M-V": 2.01, "spins_relaxed": ["singlet", "triplet"], "electronic_energies_of_other_low_spins_over_this_one_eV": {"singlet": {"ωB97M-V": 0.02, "PBE0-D3(BJ)": 0.0, "r²SCAN-D4": -0.09, "B2GP-PLYP-D3(BJ)": 0.14, "note": "This is a mixture of spins (⟨S²⟩ is 0.52 in ωB97M-V), so the pure singlet's gap may differ much."}}, "in_ωB97X-D3(BJ)": {"parts": [{"part": "Ru", "count": 1, "Hirshfeld_charge_e": 0.22, "Hirshfeld_spin": 1.43}, {"part": "tBu-dad", "count": 1, "distances_Å": {"Ru–N": [1.891, 1.891]}, "Hirshfeld_charge_e": -0.21, "Hirshfeld_spin": 0.57}], "angles_degrees": {"N–Ru–N": [83]}, "zero_point_energy_eV": 7.842, "atoms_Å": "Ru 0.000 0.000 0.000; C -0.623 -1.168 3.696; C -1.405 -0.683 2.469; C -1.290 0.845 2.338; C -2.879 -1.096 2.565; N -0.802 -1.183 1.239; C -0.679 -2.522 0.901; C -0.020 -2.750 -0.268; N 0.433 -1.604 -0.904; C 1.110 -1.576 -2.196; C 0.193 -2.116 -3.302; C 2.424 -2.366 -2.145; C 1.396 -0.084 -2.427; H -0.661 -2.266 3.772; H -1.040 -0.748 4.626; H 0.434 -0.871 3.613; H -0.224 1.136 2.229; H -1.677 1.376 3.220; H -1.863 1.197 1.458; H -2.975 -2.191 2.627; H -3.354 -0.663 3.461; H -3.428 -0.757 1.672; H -1.091 -3.305 1.541; H 0.156 -3.739 -0.695; H -0.748 -1.546 -3.325; H 0.678 -2.046 -4.290; H -0.055 -3.173 -3.119; H 2.968 -2.291 -3.100; H 2.232 -3.432 -1.948; H 3.067 -1.982 -1.338; H 2.065 0.304 -1.635; H 1.882 0.109 -3.396; H 0.445 0.490 -2.424"}}, {"species": "Ru(tBu-dad)⁺", "spin": "doublet", "⟨S²⟩_in_ωB97M-V": 0.8, "spins_relaxed": ["doublet", "quartet", "sextet"], "starts_relaxed": {"by the learned potential": 30, "by DFT": 4}, "in_ωB97X-D3(BJ)": {"parts": [{"part": "Ru", "count": 1, "Hirshfeld_charge_e": 0.39, "Hirshfeld_spin": 1.12}, {"part": "tBu-dad", "count": 1, "distances_Å": {"Ru–N": [1.927, 1.938]}, "Hirshfeld_charge_e": 0.61, "Hirshfeld_spin": -0.12}], "angles_degrees": {"N–Ru–N": [80]}, "zero_point_energy_eV": 7.912, "atoms_Å": "Ru 0.000 0.000 0.000; C -0.478 -0.788 3.605; C -1.480 -0.663 2.451; C -1.707 0.812 2.084; C -2.801 -1.361 2.772; N -0.836 -1.230 1.242; C -0.748 -2.489 0.937; C -0.010 -2.746 -0.285; N 0.413 -1.668 -0.873; C 1.154 -1.585 -2.153; C 0.131 -1.715 -3.288; C 2.245 -2.650 -2.248; C 1.758 -0.170 -2.122; H -0.288 -1.845 3.844; H -0.877 -0.297 4.505; H 0.481 -0.312 3.346; H -0.748 1.307 1.793; H -2.068 1.388 2.948; H -2.445 0.918 1.274; H -2.645 -2.406 3.078; H -3.295 -0.846 3.609; H -3.480 -1.342 1.905; H -1.186 -3.279 1.552; H 0.173 -3.748 -0.681; H -0.666 -0.962 -3.188; H 0.627 -1.570 -4.259; H -0.331 -2.713 -3.283; H 2.838 -2.491 -3.160; H 1.818 -3.662 -2.308; H 2.923 -2.602 -1.382; H 2.530 -0.076 -1.342; H 2.218 0.092 -3.085; H 0.965 0.608 -1.975"}}, {"species": "Ru(tBu-dad)⁻", "spin": "doublet", "⟨S²⟩_in_ωB97M-V": 0.76, "spins_relaxed": ["doublet", "quartet"], "electronic_energies_of_other_low_spins_over_this_one_eV": {"quartet": {"ωB97M-V": 0.16, "PBE0-D3(BJ)": 0.18, "r²SCAN-D4": 0.3, "B2GP-PLYP-D3(BJ)": 0.35}}, "starts_relaxed": {"by the learned potential": 44, "by DFT": 5}, "in_ωB97X-D3(BJ)": {"parts": [{"part": "Ru", "count": 1, "Hirshfeld_charge_e": -0.05, "Hirshfeld_spin": 0.82}, {"part": "tBu-dad", "count": 1, "distances_Å": {"Ru–N": [1.932, 1.935]}, "Hirshfeld_charge_e": -0.96, "Hirshfeld_spin": 0.18}], "angles_degrees": {"N–Ru–N": [83]}, "zero_point_energy_eV": 7.764, "atoms_Å": "Ru 0.000 0.000 0.000; C -1.239 0.216 2.588; C -2.387 0.612 1.645; C -3.468 -0.485 1.661; C -2.992 1.953 2.096; N -1.763 0.714 0.343; C -2.434 1.096 -0.803; C -1.721 0.966 -1.969; N -0.469 0.396 -1.835; C 0.497 0.319 -2.909; C 1.688 -0.439 -2.301; C 0.953 1.722 -3.353; C -0.051 -0.462 -4.117; H -1.590 -0.020 3.608; H -0.747 -0.697 2.184; H -0.496 1.028 2.640; H -3.018 -1.440 1.346; H -4.271 -0.241 0.947; H -3.918 -0.607 2.664; H -2.220 2.738 2.056; H -3.390 1.891 3.126; H -3.817 2.255 1.431; H -3.456 1.487 -0.762; H -2.105 1.273 -2.948; H 2.005 0.085 -1.372; H 1.389 -1.468 -2.044; H 2.561 -0.473 -2.977; H 1.729 1.675 -4.140; H 1.351 2.264 -2.481; H 0.097 2.296 -3.743; H 0.719 -0.592 -4.899; H -0.399 -1.454 -3.788; H -0.907 0.065 -4.569"}}], "notes_on_the_results": {"doubts": ["ωB97M-V lies 0.48 eV outside the other functionals' range for e⁻ + Ru(tBu-dad) → Ru⁺ + tBu-dad + 2 e⁻ (and over 0.3 eV for 1 more threshold), so the main value is unsure. In smaller compounds of transition metals where it did so, CCSD(T) usually lay towards the others.", "The methods disagree on the spin of Ru(tBu-dad): the singlet is lower in r²SCAN-D4, by up to 0.09 eV. The relaxed Ru(tBu-dad) is taken as the triplet in every method.", "In the reference determinant of B2GP-PLYP-D3(BJ), Ru(tBu-dad)⁺ is a mixture of spins (⟨S²⟩ is 1.22, against 0.75 for a pure doublet), which makes B2GP-PLYP-D3(BJ) less sure.", "In ωB97M-V, Ru(tBu-dad)⁺ at the neutral's structure is a mixture of spins (⟨S²⟩ is 1.13, against 0.75 for a pure doublet), and no energy is corrected for that."]}, "run_times": ["ωB97X-D3(BJ) relaxations of a neutral species, with its vibrations, and its single points in four functionals and with spin–orbit coupling, and its ions at that structure, its Hartree–Fock orbitals and its dipole in small fields, in PySCF, 2 runs (32 to 33 atoms): 1,728 to 7,592 s each on 16 vCPUs (AMD EPYC).", "search over the ions' shapes, conformers and spins, with the learned potential OrbMol-v2, 2 runs (32 to 33 atoms): 230 to 446 s each on 4 vCPUs (AMD EPYC).", "ωB97X-D3(BJ) relaxations of a cation, with its vibrations, and its single points in four functionals and with spin–orbit coupling, in PySCF, 2 runs (32 to 33 atoms): 2,432 to 5,968 s each on 16 vCPUs (AMD EPYC).", "ωB97X-D3(BJ) relaxations of an anion, with its vibrations, and its single points in four functionals and with spin–orbit coupling, in PySCF, 2 runs (32 to 33 atoms): 2,198 to 8,610 s each on 16 vCPUs (AMD EPYC).", "ωB97X-D3(BJ) relaxations of a neutral species, with its vibrations, and its single points in four functionals and with spin–orbit coupling, and its ions at that structure, its Hartree–Fock orbitals and its dipole in small fields, in PySCF (1 atoms): 232 s on 4 vCPUs (AMD EPYC).", "ωB97X-D3(BJ) relaxations of a cation, with its vibrations, and its single points in four functionals and with spin–orbit coupling, in PySCF (1 atoms): 106 s on 4 vCPUs (AMD EPYC).", "ωB97X-D3(BJ) relaxations of an anion, with its vibrations, and its single points in four functionals and with spin–orbit coupling, in PySCF (1 atoms): 84 s on 4 vCPUs (AMD EPYC)."]}